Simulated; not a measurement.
{"formula": "NaMnIn2Cl5", "space_group": "Cmc2_1", "property": "altermagnetism and spin splitting", "method": {"name": "r²SCAN+U+rVV10 (U = 1.7 eV on Mn)", "program": "dft", "known_error": "Its classing of a given order agreed with a second analysis for all 137 antiferromagnets in our tests, so it is as sure as the calculated order and structure."}, "notes": ["The remaining notes are on the crystal's structure and ground state.", "In our tests on five chlorides and bromides, the gap in r²SCAN with a U was up to 1.5 eV too narrow.", "r²SCAN+U+rVV10 can choose the wrong magnetic order, or give one to a crystal that really has none."], "caution": "The crystal's structure or ground state is in some doubt; see the notes after the results.", "structure": {"cell": {"a": 4.047, "b": 17.22, "c": 13.424}, "sites": [["Na", "4a", 0, 0.2128, 0], ["Mn", "4a", 0, 0.4787, 0.4373], ["In", "4a", 0, 0.1106, 0.6754], ["In", "4a", 0, 0.1583, 0.2909], ["Cl", "4a", 0, 0.0477, 1.0345], ["Cl", "4a", 0, 0.2813, 0.6397], ["Cl", "4a", 0, 0.3391, 0.3738], ["Cl", "4a", 0, 0.3795, 0.9977], ["Cl", "4a", 0, 0.4765, 0.7679]], "relaxed_in": "r²SCAN+U+rVV10 (U = 1.7 eV on Mn)", "starting_structure": "a calculated one from the Alexandria database"}, "values": {"is_altermagnet": false, "largest_spin_moment_within_a_sphere_μB": 4.38, "best_other_order_less_best_altermagnet_meV_per_magnetic_atom": -15}, "ground_state": {"method": "r²SCAN+U+rVV10", "program": "dft", "energy_above_hull_meV_per_atom": 48, "magnetic_order": "antiferromagnetic"}, "notes_on_the_results": {"notes": ["In the calculated order, spins are opposed in all of the Mn–Mn pairs at 4.05 Å. The real crystal's pattern can be another.", "It isn't an altermagnet, since a translation takes one spin's atoms to the other's, which makes the two spins' bands the same at every k-point. Of the orders that were searched, the best altermagnet lies 15 meV per Mn higher. That compares the best order of each sort on the structure and k-points of the search's rougher runs, and so leaves out what each gains by relaxing.", "The remaining notes are on the crystal's structure and ground state.", "The crystal's relaxation moved far from the starting structure."]}}